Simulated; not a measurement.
{"property": "adsorption energy", "adsorbate": "InMe3", "adsorbate_name": "trimethylindium", "adsorbate_formula": "C3H9In", "surface": "bare Ru(10-10)", "series": ["Adsorption of the compounds MMe3 on bare Ru(10-10), changing the central atom M"], "definition": "The energy of the slab with one adsorbate, less those of the relaxed clean slab and the free adsorbate, so that a negative one means binding. It has no zero-point, thermal or spin–orbit term.", "method": "Plane-wave PAW DFT in our DFT code, with a dipole correction and Gaussian smearing of 0.2 eV, extrapolated to none. r²SCAN+rVV10 relaxed the slabs at a cutoff of 570 eV with a Γ-centred 3×3 mesh. rev-vdW-DF2 and vdW-DF2 each relaxed the lowest structure and its references again, with no search of its own (so a looser form may be lower in it) and with the slab scaled to its own lattice, at 510 eV (570 for vdW-DF2). VASP 6.6.1 repeated the main single points at 600 eV, from two starts of the spins and with a free moment. Its slabs had real-space projectors, and each of their starts began with a rough run in RPBE. In at least one of VASP's single points the second start didn't finish, so the first was taken. The free adsorbate is in a box, at Γ with 0.01 eV of smearing, relaxed from a conformer that the learned potential OrbMol chose. Our DFT code's cutoffs are the middle of a smooth edge, and its single points have its search for lower electronic states. The slab's runs have no spin, though r²SCAN+rVV10 would lower the clean one's free energy at this smearing by 0.22 eV by making it magnetic, which is probably an artefact.", "slab": "The slab was cut from the bulk crystal, with 8 atomic layers. The lowest 4 are held at the bulk's places. Its cell has 64 Ru, and one adsorbate on one side, which is 1.09 per nm².", "search": "The learned potential PET-MAD with D3 and another learned potential proposed poses from 240 starts and 48 further moves. DFT took a few steps in 10 trials, and went on to relax 4. The search was for the whole molecule, and didn't look for its reactions, whose products may lie much lower. Starts were put in contact, so a barrier may lie between the gas and a structure here.", "known_errors": "Against 21 measured energies of atoms, CH₃, CO and NO on late transition metals, most at a higher coverage than ours, r²SCAN+rVV10 failed our check. It missed them by 0.55 eV on average (23% of their mean), always binding too strongly, and changes between like cases by 0.14 eV (38%). The other methods' errors in the energies were 20% in rev-vdW-DF2, 8% in vdW-DF2 and 8% in RPBE. For CO and NO alone r²SCAN+rVV10's error was 51%, and it put CO on another site on 4 of 5 metals where it is measured on top. None of those adsorbates had In. Against the RPA on its own structures, on Cu, Ru, Mo and TiN, r²SCAN+rVV10 bound molecules more strongly by 0.42 eV on average (44%, in 38 cases), and atoms and radicals by 0.45 eV (12%, in 17). rev-vdW-DF2 did so by 21% and 13%. In 70 random cases, two searches that were at least as thorough as this one differed by over 0.05 eV in five (by up to 1.2 eV, or about 50%), and in a sixth only one of them found a minimum with the molecule whole. So a lower structure is missed in a few per cent or more. In 25 cases, 1.3 to 2 times the area moved the energy by 0.02 eV on average (1%), and 0.19 at most. On ten metallic faces two more held layers moved CO's and O's energies by 0.06 eV on average (2%), and by 0.13 at most.", "outcome": "No start stayed whole when DFT relaxed it, even one that began with no bond to the surface, so there is no value for the whole adsorbate. The rest is for the lowest product of those starts or of the same at other sites, which needn't be the lowest that there is.", "energy_of_that_product_eV": {"r²SCAN+rVV10": -4.75, "rev-vdW-DF2": -4.32, "vdW-DF2": -2.99, "r²SCAN+rVV10 in VASP": -4.75}, "agreement": "The 3 functionals agree on the sign. They span 1.76 eV, or 37% of r²SCAN+rVV10's value.", "in_r²SCAN+rVV10": {"geometry": {"about": "A bond here is a distance within 0.4 Å of the sum of two covalent radii, or 0.3 Å with H.", "binding": "It is split into CH3In (bonded to the surface's Ru) and 2 × CH3 (bonded to the surface's Ru). Within the adsorbate 2 In–C bonds opened.", "bonds_to_the_surface": {"adsorbate In (which had bonds to 3 C) to surface Ru": {"ang": [2.77, 2.77, 2.8, 2.8], "bond_index_ICOBI": [0.42, 0.42, 0.33, 0.33]}, "adsorbate C (which had bonds to 3 H and 1 In) to surface Ru": {"ang": [2.12, 2.12, 2.37, 2.37], "bond_index_ICOBI": [0.59, 0.59, 0.22, 0.22]}, "adsorbate H (which had bonds to 1 C) to surface Ru": {"ang": [1.98, 1.98], "bond_index_ICOBI": [0.08, 0.08]}}, "height_of_its_lowest_In_over_the_outermost_Ru_ang": 1.71, "its_most_changed_bonds_free_and_adsorbed_ang": {"C–H": [[1.09, 1.144], [1.092, 1.144], [1.089, 1.093], [1.089, 1.093]], "In–C": [[2.169, 2.157]]}, "largest_move_in_the_slab_but_for_H_ang": {"Ru": 0.12}, "shortest_distance_to_its_periodic_images_ang": 3.01}, "rVV10's_term_within_the_whole_eV": -0.69, "bader_charges_e": {"net_on_the_adsorbate's_atoms": -0.21, "at_its_closest_bonds_before_and_after": {"adsorbate In (which had bonds to 3 C)": [1.23, 0.69], "adsorbate C (which had bonds to 3 H and 1 In)": [-0.38, -0.32], "adsorbate H (which had bonds to 1 C)": [-0.01, -0.04], "surface Ru": [-0.06, -0.17]}}, "dipole_of_the_free_adsorbate_debye": 0.01, "work_function_clean_and_covered_eV": [4.83, 4.3], "d_band_centre_of_the_clean_site_from_the_fermi_level_eV": {"Ru": -1.62}, "other_relaxed_structures": [{"binding": "It is split into CH3In (bonded to the surface's Ru) and 2 × CH3 (bonded to the surface's Ru). Within the adsorbate 2 In–C bonds opened.", "energy_from_the_same_zero_eV": -4.57}], "structure": {"about": "In Å, from the slab's nearest atom, with z along the outward normal.", "cell_ang": [[10.788, 0.0, 0.0], [-5.394, 8.504, 0.0], [0.0, 0.0, 29.0]], "adsorbate": ["In 5.36 2.13 1.72", "C 9.28 4.29 1.87", "H 10.42 4.30 1.95", "H 8.99 3.38 2.41", "H 8.98 5.19 2.40", "C 1.45 -0.02 1.87", "H 1.74 0.88 2.41", "H 1.75 -0.92 2.40", "H 0.31 -0.03 1.95", "C 5.35 2.14 3.88", "H 6.16 2.77 4.24", "H 4.40 2.55 4.22", "H 5.47 1.12 4.25"], "nearest_atoms_of_the_slab": ["Ru 0.00 0.00 0.00", "Ru 10.73 4.27 0.00", "Ru 2.60 0.00 0.08", "Ru 8.13 4.27 0.08", "Ru 5.39 -0.03 -0.01", "Ru 5.34 4.30 -0.01", "Ru 3.97 2.10 -0.71", "Ru 6.76 2.17 -0.71", "Ru 1.34 -2.18 -0.71", "Ru 9.39 6.45 -0.71", "Ru 9.42 2.11 -0.70", "Ru 1.31 2.16 -0.70", "Ru -2.75 0.02 -0.01", "Ru 13.48 4.25 -0.01", "Ru 12.12 6.38 -0.69", "Ru -1.38 -2.11 -0.69"]}}, "as_the_other_functionals_relaxed_it": {"rev-vdW-DF2": {"lattice_longer_by_percent": 0.5, "bond_from_its_In_to_Ru_ang": 2.79}, "vdW-DF2": {"lattice_longer_by_percent": 3.6, "bond_from_its_C_to_Ru_ang": 2.18}}, "orbital_levels_from_the_vacuum_eV": {"about": "An empty level within 1.2 eV of the vacuum is left out.", "r²SCAN+rVV10": {"free_adsorbate": {"highest_filled": -6.04, "lowest_empty": -1.29}}}, "runs_below": "They are those on the slab with its adsorbate, and any that ran out of memory. The references' had like inputs, and are left out with their warnings. The first steps were stopped after six on purpose, which our DFT code can call a failure.", "run_times": ["relaxations with a learned potential, and not DFT (77 atoms): 62 s on one shared H100.", "search for poses with the learned potential PET-MAD-S 1.6.0 and D3 (77 atoms): 1,282 s on 16 vCPUs (AMD EPYC).", "r²SCAN+rVV10 first steps from several poses in our DFT code, 3 runs (77 atoms): 603 to 2,829 s each on 8 vCPUs (AMD EPYC, Intel Xeon).", "r²SCAN+rVV10 relaxation in our DFT code, 4 runs (77 atoms): 802 to 2,439 s each on 8 vCPUs (AMD EPYC, Intel Xeon).", "run in our DFT code that needed more memory: 1,396 s on 8 vCPUs (Intel Xeon).", "r²SCAN+rVV10 single point in our DFT code (77 atoms): 521 s on 16 vCPUs (Intel Xeon).", "r²SCAN+rVV10 single point in our DFT code (77 atoms): 535 s on 8 vCPUs (Intel Xeon).", "rev-vdW-DF2 relaxation in our DFT code (77 atoms): 965 s on 8 vCPUs (Intel Xeon).", "rev-vdW-DF2 single point in our DFT code (77 atoms): 204 s on 8 vCPUs (Intel Xeon).", "vdW-DF2 relaxation in our DFT code (77 atoms): 690 s on 8 vCPUs (Intel Xeon).", "vdW-DF2 single point in our DFT code (77 atoms): 228 s on 8 vCPUs (Intel Xeon)."]}